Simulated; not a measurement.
{"formula": "CsAgP2O6", "space_group": "P2_1/c", "property": "elastic stiffness", "method": {"name": "r²SCAN, from the stresses under strains of about 1% with the atoms relaxed, at 0 K", "program": "dft", "known_error": "In our tests of r²SCAN on semiconductors and insulators without moments, the bulk modulus was typically 6% from the measured one (167 crystals), and the shear modulus 4%, mostly too high (57)."}, "notes": ["The constants are the independent ones, in Voigt's notation, with x along a and y in the plane of a and b.", "The first three moduli are a polycrystal's, as Hill's means of Reuss's and Voigt's bounds, and they give the sound speeds and the Debye temperature. The hydrostatic bulk modulus is a single crystal's, in the limit of zero pressure. The minimum conductivity is Cahill's estimate of what vibrations alone would carry in the same solid fully disordered, at high temperature, and isn't the crystal's.", "An elastically stable crystal can still have unstable vibrations.", "The remaining notes are on the crystal's structure and ground state.", "r²SCAN puts Cu's and Ag's filled d levels too high, so such a compound's gap is typically 0.8 to 1.5 eV too narrow, and can close."], "values": {"bulk_modulus_GPa": 36.4, "shear_modulus_GPa": 13.2, "young_modulus_GPa": 35.4, "poisson_ratio": 0.34, "elastically_stable": true, "elastic_constants_GPa": {"C11": 43.2, "C12": 25.1, "C13": 26.5, "C22": 64.4, "C23": 36.9, "C33": 52.2, "C44": 18.4, "C55": 20.4, "C66": 12.0, "C15": -0.3, "C25": 7.3, "C35": -8.0, "C46": 3.4}, "density_g_per_cm3": 4.02, "hydrostatic_bulk_modulus_GPa": 35.3, "bulk_modulus_bounds_GPa": [35.3, 37.4], "shear_modulus_bounds_GPa": [11.6, 14.9], "universal_anisotropy_index": 1.5, "bulk_over_shear_modulus": 2.75, "young_moduli_along_x_y_z_GPa": [28.5, 29.1, 20.3], "linear_compressibilities_along_x_y_z_per_TPa": [15.4, 4.43, 8.54], "longitudinal_sound_speed_km_per_s": 3.67, "transverse_sound_speed_km_per_s": 1.82, "mean_sound_speed_km_per_s": 2.04, "debye_temperature_K": 238, "minimum_lattice_thermal_conductivity_W_per_m_K": 0.63}, "structure": {"cell": {"a": 6.475, "b": 13.712, "c": 7.501, "beta": 98.35}, "sites": [["Cs", "4e", 0.2377, 0.1591, 0.2446], ["Ag", "4e", 0.3122, 0.0277, 0.6864], ["P", "4e", 0.1823, 0.6385, 0.8682], ["P", "4e", 0.3268, 0.6668, 0.5163], ["O", "4e", 0.0305, 0.1504, 0.5828], ["O", "4e", 0.1625, 0.6684, 0.6581], ["O", "4e", 0.23, 0.6124, 0.3539], ["O", "4e", 0.2952, 0.5436, 0.8977], ["O", "4e", 0.3409, 0.7188, 0.9677], ["O", "4e", 0.459, 0.1423, 0.894]], "relaxed_in": "r²SCAN", "starting_structure": "a calculated one from the Materials Cloud three-dimensional crystals database, as copied in the data set Massive Atomic Diversity"}, "ground_state": {"method": "r²SCAN", "program": "dft", "energy_above_hull_meV_per_atom": 0, "magnetic_order": "none"}, "run_times": {"this_property": ["r²SCAN relaxation in a fixed cell for the elastic constants, 9 runs (40 atoms, 40 k-points): from 48 s (3 steps) to 3.5 min (7 steps) on 16 vCPUs (Intel Xeon), summing to 16 min."]}}